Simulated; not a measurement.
{"formula": "AgGa6", "space_group": "P4/mmm", "property": "plasma frequency and Fermi velocity", "method": {"name": "r²SCAN", "program": "The DFT code and BoltzTraP2 26.3.1", "known_error": "In our tests on 28 metals, its plasma frequencies missed the measured ones by 13% in the median and were mostly too high, most of all in the magnets Fe and FeSn, at 1.7 and 2.6 times the measured."}, "notes": ["BoltzTraP2 interpolated the bands from 1014 irreducible k-points. The sums over the Fermi surface are at 300 K, without spin–orbit coupling. The plasma frequency is Drude's, unscreened. All electrons are taken to have one mean free path λ, which isn't calculated. Correlations that make electrons heavier are left out."], "structure": {"cell": {"a": 3.978, "c": 8.037}, "sites": [["Ag", "1a", 0, 0, 0], ["Ga", "1b", 0, 0, 0.5], ["Ga", "1c", 0.5, 0.5, 0], ["Ga", "4i", 0, 0.5, 0.2653]], "relaxed_in": "r²SCAN", "starting_structure": "a calculated one from the Alexandria database"}, "values": {"plasma_frequency_eV": 8.35, "rms_fermi_velocity_1e5_m_per_s": 12.2, "resistivity_times_mean_free_path_1e-16_ohm_m2": 9.07, "lowest_plasma_frequency_eV": 7.44, "highest_plasma_frequency_eV": 8.77, "resistivity_times_mean_free_path_along_best_axis_1e-16_ohm_m2": 8.31, "resistivity_times_mean_free_path_along_worst_axis_1e-16_ohm_m2": 11.1}, "ground_state": {"method": "r²SCAN", "program": "dft", "energy_above_hull_meV_per_atom": 111, "magnetic_order": "none"}, "notes_on_the_results": {"notes": ["The plasma frequency is 8.77 eV in the ab plane and 7.44 along c, with a root mean square of 8.35. On their own k-mesh, these sums have 0.32 states per eV and atom at the Fermi level.", "The resistivity times λ is 8.31 × 10⁻¹⁶ Ω m² in the ab plane and 11.1 along c, with a harmonic mean of 9.07."]}, "run_times": {"this_property": ["r²SCAN single point with band energies, 2 runs (7 atoms, 384 k-points): 12 s (bands at 65 k-points) and 15 s (bands at 164 k-points) on 4 vCPUs (AMD EPYC).", "r²SCAN single point with band energies, 5 runs (7 atoms, 384 k-points): from 7 s (bands at 369 k-points) to 12 s (bands at 1,014 k-points) on 16 vCPUs (AMD EPYC), summing to 47 s.", "BoltzTraP2, band interpolation and Boltzmann transport, 4 runs (7 atoms, 8 bands): from 12 s (164 irreducible k-points) to 21 s (1,014 irreducible k-points) on 4 vCPUs (Intel Xeon), summing to 65 s.", "Together these used 19 vCPU-minutes."]}}